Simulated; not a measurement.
{"formula": "Y12ScIn3", "space_group": "P4/mmm", "property": "magnetic ground state among collinear orders", "method": {"name": "r²SCAN", "program": "dft", "known_error": "On metals with no moment on V to Ni or in an f shell in our tests, it told rightly whether a magnet has a net moment or is an antiferromagnet in 4 of 7, gave moments to 7 of 18 that have no magnetic order, and made weak magnets' moments several times too large. Its competing phases and elements may have used any of our builds. Put on one zero, their energies agreed within 0.13 meV per atom in nine of ten, but about one magnetic run in fifty ended in another state."}, "notes": ["The moments are spins alone, and a site's is that within a sphere whose radius is about 0.4 of its atom's shortest bond.", "A label such as Y1 counts that element's sites, in the structure's order.", "The polarisation is averaged over about 0.1 eV."], "caution": "Some of these results are doubtful; see the notes after them.", "values": {"magnetic_order": "ferromagnetic", "kind_of_order_is_decided_in_this_method": true, "net_moment_μB_per_formula_unit": 6.25, "magnetisation_T": 0.15, "site_moments_μB": {"Y1": 0.09, "Y2": 0.41, "Y3": 0.39, "Y4": 0.27, "Y5": 0.39, "Sc": 0.27, "In1": -0.08, "In2": -0.07}, "spin_polarisation_at_fermi_level_percent": 29, "list_of_orders": [{"order": "parallel spins", "energy_meV_per_magnetic_atom": 0}, {"order": "spins opposed in all of the Y2–Y3 pairs at 4.87 Å, none of the Y3–Y3 pairs at 4.88 Å and none of the Sc–Sc pairs at 4.88 Å (0.3 μB on only 7/11 of the Y)", "energy_meV_per_magnetic_atom": 5.3}, {"order": "spins opposed in all of the Y2–Y3 pairs at 4.87 Å and none of the Y3–Y3 pairs at 4.88 Å (0.2 to 0.5 μB on only 7/11 of the Y and no moment on Sc)", "energy_meV_per_magnetic_atom": 6.1}]}, "structure": {"cell": {"a": 4.882, "c": 19.891}, "sites": [["Y", "1a", 0, 0, 0], ["Y", "1b", 0, 0, 0.5], ["Y", "2g", 0, 0, 0.2554], ["Y", "4i", 0, 0.5, 0.1307], ["Y", "4i", 0, 0.5, 0.3775], ["Sc", "1c", 0.5, 0.5, 0], ["In", "1d", 0.5, 0.5, 0.5], ["In", "2h", 0.5, 0.5, 0.2551]], "relaxed_in": "r²SCAN", "starting_structure": "a calculated one from the Alexandria database"}, "ground_state": {"method": "r²SCAN", "program": "dft", "energy_above_hull_meV_per_atom": 54}, "notes_on_the_results": {"notes": ["By their coarse meshes of k-points, the list's energies can be several meV off.", "DFT often gives a metal weak moments that the real one lacks, so this one's may not be real.", "This is the lowest state found from 35 collinear starts. The list's distances and energies, per magnetic atom, are from rougher runs with fewer k-points, on the structure relaxed from parallel spins. With the two compared states relaxed and with the full k-points, the best other state lies 4.7 meV per magnetic atom higher. The list leaves out further states, from +7.9 up. The atoms that count as magnetic here are 11/12 of the Y and all of the Sc."]}}